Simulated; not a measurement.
{"formula": "InAl2P3", "space_group": "Cc", "property": "point defect", "of": {"defect": "P on In's site"}, "method": {"name": "HSE06 supercell at one k-point, with the atoms held where r²SCAN left them after a search in PBEsol, and corrected for its size", "program": "VASP 6.6.1, with our DFT code for the band gap and the permittivities, and pydefect 0.10.1 for the correction", "known_error": "This sort of defect wasn't checked systematically, but donors' levels deeper than 0.1 eV were 0.3 eV from measured ones on average, and anion vacancies' 0.5 eV."}, "notes": ["Charges from +2 to 0 were calculated, in a supercell of 48 atoms whose images lie 10.5 Å apart. There, at one mean-value k-point, away from Γ, VASP relaxed eleven defect structures with PBEsol, and then, with r²SCAN, the best at each charge that the defect held. A relaxation stops, often at its first step in the second functional, once it is predicted to gain under 4 meV more in the first or 8 meV in the second, and that gain is counted. One that runs out of steps may have up to 50 meV left. The size correction (after Kumagai and Oba) uses a static permittivity of 10.4 to 10.5 by axis.", "Only the nearest neighbours are listed, so longer bonds may be left out.", "The remaining notes are on the crystal's structure and ground state.", "The gap in r²SCAN is typically 20 to 30% too narrow, by our tests."], "caution": "Some of these results are doubtful; see the notes after them.", "values": {"host_band_gap_eV": 2.32, "stable_charges": [2, 1, 0], "further_charges_may_be_stable": true, "transition_levels": [{"charges": "+2/+1", "above_valence_band_eV": 1.12, "below_conduction_band_eV": 1.2}, {"charges": "+1/0", "above_valence_band_eV": 1.35, "below_conduction_band_eV": 0.97}]}, "structure": {"cell": {"a": 6.87, "b": 11.917, "c": 6.865, "beta": 109.34}, "sites": [["In", "4a", 0, 0.0863, 0], ["Al", "4a", 0.0002, 0.4172, 1], ["Al", "4a", 0.0007, 0.2535, 0.5006], ["P", "4a", 0.1067, 0.4179, 0.3672], ["P", "4a", 0.1331, 0.2609, 0.869], ["P", "4a", 0.137, 0.093, 0.3906]], "relaxed_in": "r²SCAN", "starting_structure": "a calculated one from the Alexandria database"}, "ground_state": {"method": "r²SCAN", "program": "our DFT code", "energy_above_hull_meV_per_atom": 3, "magnetic_order": "none"}, "notes_on_the_results": {"notes": ["VASP then ran HSE06 on three of the defect's structures and on the perfect cell, with the atoms held. Those are the states that were stable in r²SCAN or might become so, and the hybrid hasn't tested any other charge. The valence-band top is the perfect cell's highest level, moved by r²SCAN's step from its k-point to the true top, and the gap of 2.3 eV is HSE06's by our DFT code.", "As the Fermi level rises through the gap, the defect's charge goes from +2 to +1, then 0. (+2/+1) lies 1.12 eV above the valence-band top and 1.20 eV below the conduction-band bottom. (+1/0) lies 1.35 eV above the valence-band top and 0.97 eV below the conduction-band bottom. No negative state was found to be stable in the gap.", "Counting from the valence-band top, the study from r²SCAN's energies, in the same gap, has (+2/+1) at 1.03 eV; (+1/0) at 1.36 eV.", "At a charge of +2, it has 4 P at 2.24 to 2.29 Å, where In had 4 P at 2.55 Å. At a charge of +1, with one unpaired electron and 68% of the atoms' spin on three P, it has 4 P at 2.28 to 2.47 Å, where In had 4 P at 2.55 Å. At a charge of 0, it has 4 P at 2.31 to 2.73 Å, where In had 4 P at 2.55 Å.", "No run was made at a negative charge, since the search stops where PBEsol shows no level of the defect's own for more electrons, so such a state isn't ruled out.", "The charge +1 is stable by only 0.11 eV, which is within this method's error, so it may not be stable at all."]}, "run_times": {"this_property": ["Our DFT code, r²SCAN single point (12 atoms, 36 k-points): 9 s on 4 vCPUs (Intel Xeon 6975P-C).", "Our DFT code, HSE06 single point (12 atoms, 36 k-points): 42 s on 16 vCPUs (AMD EPYC).", "Our DFT code, r²SCAN single point with band energies (12 atoms, 80 k-points, bands at 4 k-points): 13 s on 4 vCPUs (Intel Xeon Platinum 8375C).", "Our DFT code, r²SCAN DFPT Γ-point phonons, permittivity and Born charges with their ground state (12 atoms, 4×4×4 k-mesh, 6×6×6 k-mesh for the density and further k-points of its own for the field's response): 7 s on one H100 GPU.", "pydefect, finite-size charge corrections, 10 runs: 2 to 3 s each on 4 vCPUs, summing to 22 s.", "Its runs, timed or not, include those on the perfect crystal, and the semilocal search for the defect's structures."]}}